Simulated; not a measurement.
{"formula": "YO", "space_group": "R-3m", "property": "orbital make-up of the electronic states", "method": {"name": "r²SCAN, with Löwdin's projections of the states", "program": "our DFT code", "known_error": "In our tests on 61 crystals, our DFT code and VASP agreed within 0.05 eV on a centre and 1 point on a share nine times in ten, but another choice of orbitals often changes a share by 10 to 60% of itself, and typically moves a centre by 0.1 eV, or by 0.3 for an early metal's d and 0.7 for a metal's p."}, "notes": ["Our DFT code projects the states on free atoms' orbitals, made orthogonal by Löwdin's method, and our own script averages over energy, so counts and shares are approximate.", "A shell's centre is the mean energy of the middle 80% of its filled states, over all its element's atoms, and its marks are the means around their 10% and 90% points. Its count includes its share of the bonds, so a formally empty shell has one too.", "What a shell has below the lowest energy that is counted, as in the 2s bands of N, O and F, is left out, so its count can be short.", "Energies are from the Fermi level, and states are counted down to −12 eV. A shell may have gaps between its marks, so its centre is a mean and needn't be a level. Weight in a distant band can pull a mark far out, and the centre too.", "Densities of states are of both spins, and are converged to about 5%, except beside narrow peaks and in dips. Those at the Fermi level are averaged over about 0.1 eV, so beside a steep edge they take in its tail.", "The rest of the states lies in shells that aren't named, such as most elements' outer s, or in no orbital, as between the atoms. Most metals' empty p shells aren't projected on, so their neighbours' counts and shares take in part of that weight.", "The d shell of Y is wide enough to take in part of the neighbours' states, so its weight in the filled states and at the Fermi level can be too high."], "caution": "The crystal's structure or ground state is in some doubt; see the notes after the results.", "values": {"filled_shells": {"Y 4d": {"electrons_per_atom": 1.5, "centre_eV": -3.74, "lower_mark_eV": -6.2, "upper_mark_eV": -0.6}, "O 2p": {"electrons_per_atom": 4.9, "centre_eV": -5.17, "lower_mark_eV": -6.2, "upper_mark_eV": -4.2}}, "states_at_the_fermi_level_per_eV_per_atom": 0.18, "mean_states_per_eV_per_atom_in_ranges_from_the_fermi_level": {"−1.5 to 0 eV": 0.21, "−0.3 to 0 eV": 0.13, "0 to 0.3 eV": 0.26, "0 to 1.5 eV": 0.41}, "shares_at_the_fermi_level_percent": {"Y 4d": 87, "O 2p": 4, "the rest": 10}, "states_at_the_fermi_level_per_eV_per_atom_of_its_element": {"Y 4d": 0.31, "O 2p": 0.013}}, "structure": {"cell": {"a": 3.596, "c": 19.363}, "sites": [["Y", "3a", 0, 0, 0], ["Y", "3b", 0, 0, 0.5], ["O", "6c", 0, 0, 0.1131]], "relaxed_in": "r²SCAN", "starting_structure": "a calculated one from the Alexandria database"}, "ground_state": {"method": "r²SCAN", "program": "our DFT code", "energy_above_hull_meV_per_atom": 88, "magnetic_order": "none"}, "notes_on_the_results": {"notes": ["Within 1.5 eV of the Fermi level the density of states, per eV and atom and averaged over about 0.1 eV, is highest (0.94) at the upper end of that range. Within 1.5 eV of the Fermi level it is lowest (0.12) at −0.10 eV.", "The remaining notes are on the crystal's structure and ground state.", "The ground state's bands, in r²SCAN, touch or overlap only slightly, and that functional can close a real gap."]}, "run_times": {"this_property": ["Our DFT code, r²SCAN single point with density of states (4 atoms, 12×12×12 k-mesh, 21×21×21 k-mesh for the density of states): 9 s on 16 vCPUs (AMD EPYC)."]}}